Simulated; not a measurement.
{"fragment": "SiClI", "formula": "SiClI", "face": "Mo₃Si(110)", "about": "Part of a network of reactions for the thermal atomic layer deposition of Mo3Si on itself. The slab was cut from the crystal at rev-vdW-DF2's lattice (a = 4.891 Å), and is 6.7 Å thick, with its lowest 44% of atoms held and Si outermost. In rev-vdW-DF2 it had the lowest surface energy of 15 endings of 5 low-index faces that aren't polar, each in its smallest cell, at chemical potentials midway between those of the film's equilibria with its two neighbouring solids. In rev-vdW-DF2's tests of this slab with Cl, CO and an adatom, a finer k-mesh than the energies' moved an energy of adsorption by up to 0.008 eV (0.5%), a wider cell (where the site was the same) by 0.005 eV (0.3%), and more held layers by 0.05 eV (3.1%), where the percentages are of those energies' mean size.", "method": "Plane-wave PAW DFT. rev-vdW-DF2 made the structures and vibrations, from starts that learned potentials proposed, and r²SCAN+rVV10, optB88-vdW and RPBE are single points on those structures. optB88-vdW is close kin to rev-vdW-DF2, so their agreement shows little, and RPBE has no dispersion, so it binds large fragments too weakly. A star marks what is adsorbed. Each fragment is alone in its cell on a clean face, where a film that grows is crowded and rough. Energies are electronic, with no zero-point energy unless they say so. The slab is Mo48Si24, with its lowest 32 atoms held, in a cell of 1.35 nm² by 22.5 Å, with a dipole correction. Its k-mesh is 2×2 shifted for structures and 3×3 shifted for energies, which are extrapolated from a Gaussian smearing of 0.2 eV. Each energy had a search for lower electronic states. rev-vdW-DF2's also tested for a magnet, and the other methods have spin only where it found one. Free molecules and solids were relaxed in rev-vdW-DF2 too, in cells and meshes of their own, and each method has one cutoff for them and the slab. Atoms count as bonded within 1.22 times the sum of their covalent radii plus 0.1 Å, and hollows of different stacking aren't told apart. Wavenumbers are with the slab held still, so by the reduced mass the stretch of a bond to one of its atoms is too low, by up to about half where that atom is much the lighter.", "search": "The learned potential PET-MAD relaxed 112 starts, which were made by docking it at random sites. It then tried 64 changes to the lowest. Another learned potential relaxed 144 more starts. DFT relaxed 5 of the proposed structures.", "known_errors": ["Against 9 binding energies of H, O and small molecules on Ru, Rh and Ir, derived from measurements, the mean absolute error was 0.33 eV (29% of the mean size) in rev-vdW-DF2, 0.49 (43%) in r²SCAN+rVV10, 0.33 (29%) in optB88-vdW and 0.29 (25%) in RPBE. In rev-vdW-DF2, all of them were too strong. RPBE's error is mostly that of NH₃ and two alkanes, which it binds too weakly or not at all. In rev-vdW-DF2, 7 differences between them of over 0.2 eV (0.61 on average) were 25% off, and 100% had the right sign. So rev-vdW-DF2 missed our pass mark (0.2 eV and 25%, with differences under 50% off and 85% right in sign). Trends between faces are barely tested. No measured case had a halogen, a precursor or a large ligand, or was on Mo or a compound.", "A random 75 early fragments were searched again, about three times as hard and from another seed. In rev-vdW-DF2 that found a state over 0.1 eV lower (3% of a mean formation energy) in 6 of them, by at most 0.8 eV. The larger ones among them had had about 50 to 65 starts on PET-MAD, where later ones have 112."], "first_starts_that_became_something_else_on_PET-MAD": {"SiCl* + I*": 14, "SiI* + Cl*": 4, "Cl* + I* + Si*": 1}, "formation_energy_eV": {"reaction": "HCl(g) + SiH4(g) + HI(g) → SiClI* + 3 H2(g)", "rev-vdW-DF2": -2.8, "r²SCAN+rVV10": -2.8, "optB88-vdW": -2.79, "RPBE": -1.9, "range": "0.90 eV, 35% of their mean size (0.01 eV without RPBE)", "signs": "agree"}, "in_rev-vdW-DF2": {"bonded": "Si to 1 Mo and 1 Si; I to 1 Mo", "bonds_to_the_slab_Å": {"Si2–Si(s)": [2.38], "Si2–Mo(s)": [2.46], "I3–Mo(s)": [2.96]}, "own_bonds_Å": {"Cl1–Si2": 2.09, "Si2–I3": 2.63}, "bader_charge_e": -0.23, "bader_charges_e": {"Cl1": -0.73, "Si2": 0.87, "I3": -0.36}, "work_function_eV": {"clean": 4.7, "with_it": 4.85}, "d_band_centre_of_the_bonded_atoms_when_clean_eV": -0.28, "largest_move_of_a_slab_atom_Å": 0.15, "wavenumbers_cm-1": "43 47 54 85 100 161 222 278 519", "poses_and_their_eV_above_it_on_the_structures_mesh": [["Si to 1 Mo and 1 Si; I to 1 Mo", 0.0], ["Si to 1 Mo and 1 Si; I to 1 Mo", 0.11], ["Cl to 1 Mo; Si to 2 Mo and 1 Si", 0.19], ["Si to 2 Mo and 2 Si; I to 1 Mo", 0.29], ["Si to 3 Mo and 2 Si; I to 1 Si", 0.4]], "structure_Å": "Cl1 0.00 0.00 3.37; Si2 -0.93 0.80 1.68; I3 -3.39 1.32 2.46; Mo(s) -0.25 1.74 -0.49; Si(s) -1.83 -0.60 -0.02; Mo(s) -3.44 1.46 -0.49"}, "run_times": ["a search for a fragment's poses with the learned potential PET-MAD (75 atoms): 308 s on 16 vCPUs (AMD EPYC).", "relaxations with a learned potential, and not DFT (75 atoms): 16 s on one shared H100.", "rev-vdW-DF2 relaxation of a slab, 6 runs (72 to 75 atoms): 31 to 169 s each on 16 vCPUs (AMD EPYC).", "rev-vdW-DF2 single point on a slab, with a search for lower electronic states, 3 runs (72 to 75 atoms): 19 to 327 s each on 16 vCPUs (AMD EPYC).", "r²SCAN+rVV10 single point on a slab, with a search for lower electronic states, 2 runs (72 to 75 atoms): 95 to 201 s each on 16 vCPUs (AMD EPYC).", "optB88-vdW single point on a slab, with a search for lower electronic states, 2 runs (72 to 75 atoms): 30 to 62 s each on 16 vCPUs (AMD EPYC).", "RPBE single point on a slab, with a search for lower electronic states, 2 runs (72 to 75 atoms): 39 to 62 s each on 16 vCPUs (AMD EPYC).", "rev-vdW-DF2 force constants of an adsorbate by finite differences in the DFT code (75 atoms): 331 s on 16 vCPUs (AMD EPYC)."]}